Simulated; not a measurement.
{"formula": "Sr3AsO", "space_group": "Cmcm", "property": "electric field gradients and quadrupole couplings", "method": {"name": "r²SCAN+rVV10", "program": "dft", "known_error": "In our tests on 74 crystals, 83 quadrupole couplings of various elements lay typically 10% from the measured ones, and within 25% four times in five, though small ones can be far off."}, "notes": ["The gradients are for atoms at rest. Vzz is the tensor's principal value of largest size. A coupling is the size of eQVzz/h, for the isotope's tabulated quadrupole moment Q (Stone, IAEA, INDC(NDS)-0833, 2021). A site's number counts its element's sites in the structure's order."], "caution": "Some of these results are doubtful; see the notes after them.", "structure": {"cell": {"a": 4.896, "b": 24.142, "c": 4.881}, "sites": [["Sr", "4c", 0, 0.0823, 0.25], ["Sr", "4c", 0, 0.4149, 0.25], ["Sr", "4c", 0, 0.8007, 0.25], ["As", "4c", 0, 0.6702, 0.25], ["O", "4c", 0, 0.9015, 0.25]], "relaxed_in": "r²SCAN+rVV10", "starting_structure": "a calculated one from the Alexandria database"}, "values": {"sites": {"Sr1": {"Vzz_1e21_V_per_m2": -13.7, "asymmetry": 0.2, "isotope": "87Sr", "quadrupole_coupling_size_MHz": 101, "highest_NQR_line_MHz": 16.8}, "Sr2": {"Vzz_1e21_V_per_m2": -12.0, "asymmetry": 0.62, "isotope": "87Sr", "quadrupole_coupling_size_MHz": 88.7, "highest_NQR_line_MHz": 14.3}, "Sr3": {"Vzz_1e21_V_per_m2": -11.1, "asymmetry": 0.01, "isotope": "87Sr", "quadrupole_coupling_size_MHz": 82.1, "highest_NQR_line_MHz": 13.7}, "As": {"Vzz_1e21_V_per_m2": 1.36, "asymmetry": 0.47, "Vzz_axis": "along a", "isotope": "75As", "quadrupole_coupling_size_MHz": 10.2, "highest_NQR_line_MHz": 5.29}, "O": {"Vzz_1e21_V_per_m2": 1.14, "asymmetry": 0.36, "isotope": "17O", "quadrupole_coupling_size_MHz": 0.703, "highest_NQR_line_MHz": 0.206}}}, "ground_state": {"method": "r²SCAN+rVV10", "program": "dft", "energy_above_hull_meV_per_atom": 86, "magnetic_order": "none"}, "notes_on_the_results": {"notes": ["By Löwdin's projections, As's p orbital along the axis of Vzz holds 1.35 electrons, and the two across it 1.36 each on average. These counts move charge from anions to cations, so they compare only between sites with like neighbours, and to about 0.03 electron. In our tests an imbalance of under 0.2 electron followed the gradient poorly.", "At Sr1, Sr2, Sr3 and O, a coarser mesh of k-points may change the gradient by up to a quarter, or by 0.04 × 10²¹ V/m² where it is small."]}, "run_times": {"this_property": ["r²SCAN+rVV10 single point with electric field gradients, 2 runs (10 atoms): 14 s (640 k-points) and 17 s (1,512 k-points) on 16 vCPUs (AMD EPYC).", "r²SCAN+rVV10 single point (10 atoms, 280 k-points): 10 s on 16 vCPUs (AMD EPYC).", "Together these used 11 vCPU-minutes."]}}